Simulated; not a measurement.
{"formula": "TlSbS2", "space_group": "P-1", "property": "the electronic and static permittivities, Born charges and optical vibrations at Γ", "method": {"name": "the dielectric response, starting from the crystal as relaxed in PBE", "program": "our DFT code", "run_in": "PBE", "as_run": ["Our DFT code calculated the response to a field and the vibrations at Γ by perturbation theory in PBE, for the relaxed crystal."], "by_quantity": ["birefringence: PBE, of the electrons alone, at long wavelengths; in size", "refractive index: PBE, of the electrons alone, at long wavelengths"], "in_general": "Perturbation theory gives the electronic permittivity and, except in most magnets, the Born charges. Where it can't take the ground state's functional, another stands in. Harmonic vibrations give the ions' part. Against measurements, r²SCAN's electronic permittivity was typically 5% off (HSE06's 2%), at worst 31% high or 66% low, and the top frequency 3%. Across 120 crystals, r²SCAN's static permittivity was typically 4% off below 20, and 21% above. Our DFT code gives the electrons' response and force constants. A repeat uses VASP. Our own scripts take slopes where runs give only forces or Berry phases, impose symmetry and sum rules, find the modes, and apply Gonze and Lee's formulas.", "caveats": ["In our tests r²SCAN's ε∞ was 7% above measurement in GaAs, but 29% in Cu₂O, whose band edge has d states."]}, "notes": ["Our DFT code calculated the response to a field and the vibrations at Γ by perturbation theory in PBE, for the relaxed crystal."], "caution": "Some of these results are doubtful; see the notes after them.", "values": {"electronic_permittivity": 8.84, "static_permittivity": 49.6, "refractive_index": 2.974, "birefringence": 0.71, "lowest_optical_vibration_at_Γ_in_cm⁻¹": 26, "highest_vibration_at_Γ_without_the_longitudinal_shift_in_cm⁻¹": 320, "highest_vibration_at_Γ_with_the_longitudinal_shift_in_cm⁻¹": 327}, "structure": {"cell": {"a": 6.339, "b": 6.974, "c": 11.953, "alpha": 104.71, "beta": 96.53, "gamma": 109.1}, "sites": [["Tl", "2i", 0.0902, 0.2897, 0.1758], ["Tl", "2i", 0.3837, 0.7266, 0.5708], ["Sb", "2i", 0.1359, 0.2067, 0.668], ["Sb", "2i", 0.4373, 0.7913, 0.0788], ["S", "2i", 0.0885, 0.1764, 0.4088], ["S", "2i", 0.1764, 0.2263, 0.8932], ["S", "2i", 0.4676, 0.8178, 0.8586], ["S", "2i", 0.4715, 0.7932, 0.3198]], "relaxed_in": "PBE", "starting_structure": "a measured one from the Crystallography Open Database"}, "notes_on_the_results": {"notes": ["Electronic permittivity ε∞, with the ions held: principal values of 7.25, 7.71 and 11.57, with a mean of 8.84. Well below the gap and above the vibrations, the mean gives a refractive index of 2.974, and the birefringence is 0.710. In PBE, whose gaps are usually too narrow, the least direct gap is only 1.43 eV, so the index and the figures that follow from it may be too large. In our tests r²SCAN's ε∞ was 7% above measurement in GaAs, but 29% in Cu₂O, whose band edge has d states.", "Born charges in e, as means over directions, with their range over an element's sites: Tl +2.10, Sb +3.05 to +3.37, S −2.85 to −2.54.", "Static permittivity, with the ions free and the cell held: principal values of 14.1, 20.2 and 115, with a mean of 49.6. Of the 40.8 that the ions add to the mean, 11.2 comes from the vibration at 28 cm⁻¹ (kinetic energy 53% Tl, 35% Sb and 12% S), 5.83 from that at 93 cm⁻¹ (81% S and 16% Sb) and 3.92 from that at 34 cm⁻¹ (86% Tl). The lowest vibration that adds 0.1 or more is at 26 cm⁻¹ (69% Tl, 19% Sb and 13% S), and adds 2.26. The polar vibrations' mean frequency, weighted by what each adds and taken over inverse squares, is 39 cm⁻¹.", "Optical vibrations at Γ, without the longitudinal shift, run from 26 to 320 cm⁻¹, and number 45. The lowest one's kinetic energy is 81% Tl and 11% Sb, and the highest one's 81% S and 19% Sb. With the field that a long polar wave brings, the highest frequency in any direction is 327 cm⁻¹."], "on_the_method": {"caveats": ["In PBE, whose gaps are usually too narrow, the least direct gap is only 1.43 eV, so the index and the figures that follow from it may be too large."]}}, "run_times": {"this_calculation": ["Our DFT code, PBE DFPT Γ-point phonons, permittivity and Born charges with their ground state (16 atoms, 60 k-points, 480-point k-mesh for the field's response in a reduced basis): 13 min on 16 vCPUs (AMD EPYC).", "Our DFT code, PBE DFPT Γ-point phonons with their ground state (16 atoms, 216 k-points): 27 min on 16 vCPUs (AMD EPYC).", "Together these used 11 vCPU-hours."]}}